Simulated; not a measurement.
{"material": "Ag(111) on Ta-ended Ta₂N(10−11) (ε-Fe₂N structure)", "family": "metal films on conducting carbides and nitrides", "design": {"metal": "Ag(111)", "substrate": "Ta2N(10-11):Ta"}, "interface": "Ag(111) on Ta-ended Ta₂N(10−11) (ε-Fe₂N structure)", "metal_structure": "fcc", "model": "A clean film on a clean face, at 0 K. It is strained to a common cell with at least six of its atoms to a layer, and never to a smaller one or a multiple of that, even where the two lattices match, so it usually meets the face at many different sites. The work of adhesion is the work to part them, or twice the metal's surface energy if that is less. The contact angle follows from it by the Young–Dupré equation.", "method": "r²SCAN+rVV10 with PAW at 450 eV, in the DFT code. The learned potential PET-MAD searched for the face's reconstruction and the film's placing, and DFT relaxed the lowest that it found, with the ceramic's lower half held and the film's outer layers rigid. There is no dipole correction. Each material's crystal and surface energy, and an insulator's band edges, were calculated once beforehand, and aren't among this design's timed runs.", "check_against_measurements": {"summary": "The work of adhesion was compared with published wetting, mostly read at second hand (Samsonov 1980, Xiao 1996, Nicholas 1998, Frage 2002, and others). Nearly all is of liquid drops, whose works were divided by 0.78, the median ratio of the liquids' measured tensions to the calculated surface energies. Only six pairs on these crystals were scored, too few for a verdict. Changes between Ag, Cu, Co and Ni on TiN were 0.89 J/m² off, against 1.68 for predicting none. The one change of substrate was 2.7 J/m² off, against a single doubtful angle for Co on ZrN, so the least change is supported only for a change of metal. On TiN and TiC, Ag, Cu, Co and Sn came out 0.5 to 1.2 J/m² too high. Pairs that reacted in the laboratory or were disputed were left out, though some are allowed here, such as Co on TiC. The angle was not scored, and the height is unchecked. Those six are all on the rock salt structure. Two that were found later, Cu on Mo₂C and Ag on Ti₂SnC, were missed by 0.1 and 0.2 J/m². The second was calculated to wet fully, so its value is just twice silver's surface energy. The other structures are unchecked, as are films of Sb, Bi and compounds.", "properties": {"work of adhesion": {"bar": "missed, with an error in a change of 1.30 J/m² where at most 0.45 was allowed, on 4 independent changes where 8 were needed", "least_change_taken_as_resolved": "1.5 J/m²"}}}, "warnings": ["This face's ending names its highest atoms, or an ionic crystal's highest cation, which needn't make up its whole outer plane."], "work_of_adhesion_J_per_m2": 2.48, "work_to_part_J_per_m2": 3.01, "work_to_part_before_sides_relax_J_per_m2": 3.49, "work_to_part_by_PET_MAD_J_per_m2": 2.48, "given_back_as_sides_relax_J_per_m2": {"film": 0.41, "ceramic": 0.08}, "contact_angle_degrees": 0, "metal_surface_energy_J_per_m2": 1.24, "ceramic_surface_energy_mean_of_both_faces_J_per_m2": 3.28, "first_layer_above_highest_ceramic_atom_angstrom": 1.84, "first_layer_to_nearest_ceramic_atom": {"Ag–Ta": {"least_angstrom": 2.63, "mean_angstrom": 2.84, "film_atoms": 10, "film_atoms_near_the_least": 8, "near_means_within_angstrom": 0.35}, "Ag–N": {"least_angstrom": 2.74, "mean_angstrom": 3.69, "film_atoms": 10, "film_atoms_near_the_least": 1, "near_means_within_angstrom": 0.35}}, "in_the_top_angstrom_of_a_cell_of_the_bare_face": "3 Ta", "area_angstrom2": 70.9, "film_principal_strains": [0.0438, -0.0554], "angle_as_laid_between_film_shortest_in_plane_bond_and_face_shortest_repeat_degrees": 13.0, "k_mesh": [4, 3, 1], "crystals": ["Ta₂N is indexed in P-31m, with a = 5.279 Å, c = 4.921 Å, as DFT relaxed it. It started from the Materials Project's entry mp-1079438, which PET-MAD relaxed first."], "structure_relaxed_by_PET_MAD": {"cell_angstrom": [[5.286, 4.913, 0.0], [-9.147, 4.913, 0.0], [0.0, 0.0, 29.312]], "elements": ["Ta", "Ta", "Ta", "Ta", "Ta", "Ta", "N", "N", "Ta", "Ta", "N", "N", "Ta", "Ta", "N", "N", "Ta", "Ta", "Ta", "Ta", "Ta", "Ta", "Ta", "Ta", "N", "N", "Ta", "Ta", "N", "N", "Ta", "Ta", "N", "N", "Ta", "Ta", "Ta", "Ta", "Ta", "Ta", "Ta", "Ta", "N", "N", "Ta", "Ta", "N", "N", "Ta", "Ta", "N", "N", "Ta", "Ta", "Ag", "Ag", "Ag", "Ag", "Ag", "Ag", "Ag", "Ag", "Ag", "Ag", "Ag", "Ag", "Ag", "Ag", "Ag", "Ag", "Ag", "Ag", "Ag", "Ag", "Ag", "Ag", "Ag", "Ag", "Ag", "Ag", "Ag", "Ag", "Ag", "Ag", "Ag", "Ag", "Ag", "Ag", "Ag", "Ag", "Ag", "Ag", "Ag", "Ag"], "positions_angstrom": [[-2.251, 3.237, 14.568], [-3.981, 8.104, 14.565], [-4.899, 2.738, 14.152], [2.465, 2.772, 14.13], [-1.813, 5.905, 13.682], [0.121, 0.999, 13.801], [0.248, 5.759, 13.343], [-6.966, 5.791, 13.346], [2.334, 5.679, 13.056], [-4.843, 5.641, 13.129], [-1.433, 2.249, 12.896], [-3.349, 7.162, 12.812], [-1.923, 8.77, 12.6], [0.008, 3.813, 12.641], [-5.082, 3.696, 12.238], [2.151, 3.7, 12.249], [-2.929, 3.566, 11.945], [-4.844, 8.474, 11.934], [0.022, 6.657, 11.37], [-7.212, 6.662, 11.374], [-0.946, 1.518, 10.928], [-2.886, 6.425, 10.894], [-5.252, 4.566, 10.271], [1.968, 4.558, 10.271], [-3.102, 4.453, 9.996], [4.115, 4.453, 9.996], [-2.895, 9.261, 9.728], [-0.965, 4.348, 9.728], [0.506, 5.871, 9.438], [-6.71, 5.871, 9.438], [-3.318, 2.492, 9.107], [-5.249, 7.405, 9.107], [-1.193, 2.412, 8.883], [-3.124, 7.325, 8.883], [-0.985, 7.188, 8.646], [0.946, 2.275, 8.646], [3.951, 5.369, 8.083], [-3.265, 5.369, 8.083], [0.833, 5.086, 7.452], [-6.384, 5.086, 7.452], [-1.4, 3.26, 6.89], [-3.331, 8.173, 6.89], [-1.196, 8.068, 6.614], [0.734, 3.155, 6.614], [-4.347, 3.144, 6.505], [2.87, 3.144, 6.505], [-2.792, 4.616, 6.042], [4.425, 4.616, 6.042], [-1.303, 6.143, 5.957], [0.628, 1.229, 5.957], [0.75, 6.242, 5.5], [-6.467, 6.242, 5.5], [2.795, 5.922, 5.64], [-4.422, 5.922, 5.64], [-3.845, 9.921, 16.712], [-5.354, 7.458, 16.846], [-1.124, 9.943, 15.99], [-6.619, 10.021, 15.911], [-2.846, 12.528, 16.502], [-8.273, 12.547, 16.834], [-9.679, 9.964, 16.381], [-5.499, 12.28, 17.051], [-11.13, 12.343, 16.512], [-7.501, 15.13, 15.963], [-2.257, 10.68, 18.925], [-3.534, 8.198, 19.002], [0.601, 10.625, 18.944], [-5.171, 10.626, 19.168], [-6.493, 8.271, 19.142], [-6.943, 13.17, 19.204], [-8.067, 10.66, 18.879], [-4.003, 13.164, 19.132], [-9.854, 13.146, 19.06], [-10.975, 10.662, 18.91], [-0.866, 11.498, 21.459], [-2.066, 9.041, 21.459], [-3.266, 6.584, 21.459], [-3.753, 11.498, 21.459], [-4.953, 9.041, 21.459], [-5.44, 13.954, 21.459], [-6.64, 11.498, 21.459], [-7.839, 9.041, 21.459], [-8.327, 13.954, 21.459], [-9.526, 11.498, 21.459], [-3.59, 9.86, 23.812], [-4.79, 7.403, 23.812], [-0.704, 9.86, 23.812], [-6.477, 9.86, 23.812], [-2.391, 12.316, 23.812], [-8.164, 12.316, 23.812], [-9.364, 9.86, 23.812], [-5.278, 12.316, 23.812], [-11.051, 12.316, 23.812], [-6.965, 14.773, 23.812]]}, "structure_relaxed_by_DFT": {"cell_angstrom": [[5.286, 4.913, 0.0], [-9.147, 4.913, 0.0], [0.0, 0.0, 29.312]], "elements": ["Ta", "Ta", "Ta", "Ta", "Ta", "Ta", "N", "N", "Ta", "Ta", "N", "N", "Ta", "Ta", "N", "N", "Ta", "Ta", "Ta", "Ta", "Ta", "Ta", "Ta", "Ta", "N", "N", "Ta", "Ta", "N", "N", "Ta", "Ta", "N", "N", "Ta", "Ta", "Ta", "Ta", "Ta", "Ta", "Ta", "Ta", "N", "N", "Ta", "Ta", "N", "N", "Ta", "Ta", "N", "N", "Ta", "Ta", "Ag", "Ag", "Ag", "Ag", "Ag", "Ag", "Ag", "Ag", "Ag", "Ag", "Ag", "Ag", "Ag", "Ag", "Ag", "Ag", "Ag", "Ag", "Ag", "Ag", "Ag", "Ag", "Ag", "Ag", "Ag", "Ag", "Ag", "Ag", "Ag", "Ag", "Ag", "Ag", "Ag", "Ag", "Ag", "Ag", "Ag", "Ag", "Ag", "Ag"], "positions_angstrom": [[-2.201, 3.245, 14.542], [-3.941, 8.087, 14.549], [-4.849, 2.762, 14.121], [2.48, 2.797, 14.091], [-1.795, 5.888, 13.645], [0.147, 0.99, 13.754], [0.246, 5.768, 13.319], [-6.967, 5.792, 13.321], [2.338, 5.69, 13.019], [-4.846, 5.655, 13.102], [-1.422, 2.232, 12.89], [-3.353, 7.157, 12.801], [-1.921, 8.764, 12.531], [0.014, 3.81, 12.564], [-5.074, 3.699, 12.225], [2.15, 3.703, 12.213], [-2.919, 3.584, 11.927], [-4.837, 8.495, 11.913], [0.036, 6.66, 11.351], [-7.189, 6.668, 11.353], [-0.943, 1.519, 10.904], [-2.894, 6.431, 10.887], [-5.251, 4.558, 10.249], [1.967, 4.56, 10.246], [-3.102, 4.453, 9.996], [4.115, 4.453, 9.996], [-2.895, 9.261, 9.728], [-0.965, 4.348, 9.728], [0.506, 5.871, 9.438], [-6.71, 5.871, 9.438], [-3.318, 2.492, 9.107], [-5.249, 7.405, 9.107], [-1.193, 2.412, 8.883], [-3.124, 7.325, 8.883], [-0.985, 7.188, 8.646], [0.946, 2.275, 8.646], [3.951, 5.369, 8.083], [-3.265, 5.369, 8.083], [0.833, 5.086, 7.452], [-6.384, 5.086, 7.452], [-1.4, 3.26, 6.89], [-3.331, 8.173, 6.89], [-1.196, 8.068, 6.614], [0.734, 3.155, 6.614], [-4.347, 3.144, 6.505], [2.87, 3.144, 6.505], [-2.792, 4.616, 6.042], [4.425, 4.616, 6.042], [-1.303, 6.143, 5.957], [0.628, 1.229, 5.957], [0.75, 6.242, 5.5], [-6.467, 6.242, 5.5], [2.795, 5.922, 5.64], [-4.422, 5.922, 5.64], [-3.88, 9.906, 16.626], [-5.376, 7.41, 16.757], [-1.16, 9.884, 15.883], [-6.667, 10.013, 15.872], [-2.862, 12.463, 16.422], [-8.273, 12.533, 16.77], [-9.644, 9.93, 16.358], [-5.515, 12.256, 16.988], [-11.113, 12.265, 16.428], [-7.558, 15.096, 15.832], [-2.241, 10.679, 18.818], [-3.508, 8.188, 18.869], [0.62, 10.63, 18.854], [-5.137, 10.622, 19.071], [-6.469, 8.266, 19.026], [-6.919, 13.195, 19.092], [-8.022, 10.676, 18.821], [-3.975, 13.172, 19.01], [-9.829, 13.153, 18.957], [-10.943, 10.673, 18.854], [-0.84, 11.503, 21.31], [-2.04, 9.047, 21.31], [-3.239, 6.59, 21.31], [-3.727, 11.503, 21.31], [-4.926, 9.047, 21.31], [-5.414, 13.96, 21.31], [-6.614, 11.503, 21.31], [-7.813, 9.047, 21.31], [-8.3, 13.96, 21.31], [-9.5, 11.503, 21.31], [-3.564, 9.866, 23.663], [-4.764, 7.409, 23.663], [-0.678, 9.866, 23.663], [-6.451, 9.866, 23.663], [-2.365, 12.322, 23.663], [-8.138, 12.322, 23.663], [-9.338, 9.866, 23.663], [-5.251, 12.322, 23.663], [-11.025, 12.322, 23.663], [-6.938, 14.779, 23.663]]}, "work_of_adhesion_is_capped": "The calculated work to part is larger than the metal's own work of cohesion, so the work of adhesion is the latter. The work to part is the interface's, and a margin of under about 0.1 J/m² doesn't settle which would break first.", "run_times": ["search of a film's placings with PET-MAD (94 atoms): 50 s on 16 vCPUs (Intel Xeon).", "r²SCAN+rVV10 relaxation of a slab, 5 runs (40 to 94 atoms): 66 to 719 s each on 16 vCPUs (AMD EPYC, Intel Xeon)."]}